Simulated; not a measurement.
{"formula": "RhTe6Br3", "space_group": "R-3c", "property": "band gap", "method": {"name": "HSE06, without phonons or spin–orbit coupling, but for the values that name the coupling", "program": "dft", "known_error": "In our tests on 13 compounds of Ru, Rh or Os without moments, to which it gave under 2.3 eV, HSE06's gap was always wider than the measured one, by 0.35 eV on average."}, "notes": ["The change that spin–orbit coupling makes to the gap is from HSE06 made self-consistent with it.", "HSE06's band edges weren't searched for again with the coupling, so its gap with that may really be narrower.", "Coordinates of k are in the reciprocal axes of the conventional cell."], "caution": "The crystal's structure or ground state is in some doubt; see the notes after the results.", "structure": {"cell": {"a": 14.77, "c": 9.807}, "sites": [["Rh", "6a", 0, 0, 0.25], ["Te", "36f", 0.0742, 0.1718, 0.0942], ["Br", "18e", 0.7304, 0, 0.25]], "relaxed_in": "r²SCAN+rVV10", "starting_structure": "a calculated one from the Materials Project"}, "values": {"band_gap_eV": 1.68, "gap_type": "indirect", "valence_top_at": "Γ", "conduction_bottom_at": "zone-boundary point k = (0.5, 0.5, 0)", "least_direct_gap_eV": 1.9, "least_direct_gap_at": "zone-boundary point k = (0.5, 0.5, 0)", "band_gap_with_spin_orbit_eV": 1.37, "least_direct_gap_with_spin_orbit_eV": 1.5}, "ground_state": {"method": "r²SCAN+rVV10", "program": "dft", "energy_above_hull_meV_per_atom": 0, "band_gap_eV": 1.3, "band_gap_with_spin_orbit_eV": 1.03, "magnetic_order": "none"}, "notes_on_the_results": {"notes": ["The remaining notes are on the crystal's structure and ground state.", "The ground state's band edges weren't searched for again with spin–orbit coupling, so its gap with that may be too wide."]}, "run_times": {"this_property": ["HSE06 single point with band energies (20 atoms, 3×3×3 k-mesh, bands at 3 k-points): 85 s on 16 vCPUs (AMD EPYC).", "HSE06 single point (20 atoms, 2×2×2 k-mesh): 13 s on 16 vCPUs (AMD EPYC).", "HSE06+SOC single point (20 atoms, 2×2×2 k-mesh): 62 s on 32 vCPUs (AMD EPYC).", "Together these used 59 vCPU-minutes."]}}